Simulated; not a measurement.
{"formula": "RbBr", "space_group": "Fm-3m", "property": "the elastic constants, and the bulk, shear and Young's moduli", "method": {"name": "small strains, starting from the crystal as relaxed in BEEF-vdW", "program": "VASP 6.6.1", "run_in": "BEEF-vdW", "as_run": ["VASP strained the relaxed crystal, in BEEF-vdW."], "in_general": "The cell is strained slightly along each independent direction, its atoms are relaxed, and the elastic constants are read from the stresses, in the ground state's own method and magnetic order. The moduli are Hill's means for a dense polycrystal at 0 K. They say how a perfect crystal gives at first, and nothing of when it yields or breaks. Our DFT code, VASP or ABINIT gives the forces and stresses, and our own scripts fit the constants to them. Outside our DFT code they also relax the atoms, and they correct VASP's stress for its cutoff."}, "notes": ["VASP strained the relaxed crystal, in BEEF-vdW."], "structure": {"cell": {"a": 7.091}, "sites": [["Rb", "4a", 0, 0, 0], ["Br", "4b", 0.5, 0.5, 0.5]], "relaxed_in": "BEEF-vdW", "starting_structure": "a measured one from the Crystallography Open Database"}, "values": {"bulk_modulus_in_GPa": 12, "shear_modulus_in_GPa": 6, "Young's_modulus_in_GPa": 17}, "notes_on_the_results": {"notes": ["Elastic constants in GPa (atoms relaxed under strains of about 1%): C₁₁ = 28.5, C₁₂ = 3.9, C₄₄ = 4.1.", "A polycrystal, by Hill's mean: bulk modulus 12.1 GPa, shear modulus 6.5 GPa, Young's modulus 16.5 GPa, Poisson's ratio 0.27."]}, "run_times": {"this_calculation": ["The learned potential PET-OMat, finite-difference Hessian to precondition DFT's relaxation, 2 runs (2 atoms): 1 s each on 4 vCPUs (Intel Xeon).", "VASP, BEEF-vdW relaxation in a fixed cell for the elastic constants, 2 runs (2 atoms, 6×6×6 k-mesh, 1 step): 26 to 30 s each on 16 vCPUs (AMD EPYC).", "Together these used 15 vCPU-minutes."]}}